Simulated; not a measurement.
{"material": "amorphous Zn₇₀In₃₀ oxide", "family": "amorphous oxide semiconductors", "design": {"base": "Zn", "second": "In", "second_percent": 30, "third": null, "third_percent": 0, "fourth": null, "fourth_percent": 0}, "nominal_atomic_percent": {"In": 13.95, "O": 53.49, "Zn": 32.56}, "method": "The learned potential PET-MAD-S 1.6 cooled 6 melts of about 100 atoms (starting temperature 2600 to 3200 K) at 58 to 200 K/ps, with its pressure corrected to DFT's, to 45% of their starting temperature, and then to 300 K in a few ps. r²SCAN+rVV10 then relaxed each glass's atoms and volume at 0 K. Springs kept the hot anions from pairing. So fast a quench leaves more disorder than a real glass has, and the composition may really crystallise or unmix. VASP then calculated the cells in r²SCAN+rVV10 at one k-point, without spin. A cell counts as relaxed if no force is over 0.15 eV/Å. A learned potential proposes how the ions follow a strain or a field, and directions in which it slides are pinned. That can leave one cell's modulus a fifth too high. The moduli are Voigt's averages, an upper bound. Neighbours are counted within 1.32 times the cation's usual distance to its three nearest anions, and their means are over the cations. The mean bond length averages each kind of bond's median. The formation energy is from the elements' crystals and molecules, whose runs had their own cutoff and k-meshes, with no correction. The electrons' responses are plain r²SCAN's. ε∞ is from our DFT code, by perturbation theory on a 3×3×3 mesh, with the cells as VASP had relaxed them. The ions' part of κ is VASP's, with Born charges from a finite field at one k-point. The spectrum is VASP's, of independent electrons on a 3×3×3 mesh, with the empty bands raised by HSE06's shift. Tauc's line is fitted where α is 30,000 to 200,000 per cm, and no gap is given where it ends well below the cells' lowest transitions. The index is at 633 nm, from our DFT code's ε∞, with that spectrum's dispersion.", "check_against_measurements": {"summary": "Against measurements on dense films and bulk glasses of oxides and oxynitrides, this method's mean error, and its root-mean-square error in a change, were: density 1% low and 5% (45 cases); Young's modulus 18% low and 21% (29 cases); index 1% high and 3% (34 cases); dielectric constant κ 3% low and 37% (76 cases); Tauc gap 13% low and 23% (31 cases, and 1 with no value). Over amorphous materials of all sorts, they were 1% high and 2% for 50 bond lengths, and 1% high and 13% for 53 coordination numbers. No formation energy or thermal conductivity was compared. Those cases had ε∞ from VASP's finite field at one k-point, so the index and κ with our DFT code's ε∞ haven't been compared with measurements.", "properties": {"density": {"bar": "met", "least_change_taken_as_resolved": "12%"}, "Young's modulus": {"bar": "missed, with an error in a change of 21% (23% among films), against a bar of 11% and 64% for predicting no change", "least_change_taken_as_resolved": "26%"}, "refractive index": {"bar": "missed, with an error in a change of 4.1% among films, against a bar of 3.5% and 19% for predicting no change", "least_change_taken_as_resolved": "7%"}, "dielectric constant κ": {"bar": "missed, with an error in a change of 37% (45% among films), against a bar of 15% and 90% for predicting no change", "least_change_taken_as_resolved": "57%"}, "mean bond length": {"bar": "missed, with an error in a change of 2.7% among films, against a bar of 2% and 22% for predicting no change", "least_change_taken_as_resolved": "4%"}, "mean coordination number": {"bar": "missed, with an error in a change of 13% (15% among films), against a bar of 10% and 69% for predicting no change", "least_change_taken_as_resolved": "17%"}}}, "density_g_per_cm3": {"mean": 6.028, "standard_error": 0.08, "cells": 6}, "youngs_modulus_gpa": {"mean": 93.548, "standard_error": 3.04, "cells": 6}, "refractive_index": {"mean": 2.219, "standard_error": 0.018, "cells": 4}, "static_dielectric_constant": {"mean": 13.404, "standard_error": 0.452, "cells": 4}, "mean_coordination": {"mean": 4.539, "standard_error": 0.043, "cells": 6}, "mean_bond_length_angstrom": {"mean": 2.047, "standard_error": 0.003, "cells": 6}, "formation_energy_ev_per_atom": {"mean": -1.6, "standard_error": 0.008, "cells": 6}, "reuss_lower_bound_on_youngs_modulus_gpa": 84.796, "neighbours": {"In": {"O": {"number": 5.452, "median_distance_angstrom": 2.162}}, "O": {"In": {"number": 1.422, "median_distance_angstrom": 2.162}, "Zn": {"number": 2.525, "median_distance_angstrom": 1.983}}, "Zn": {"O": {"number": 4.148, "median_distance_angstrom": 1.983}}}, "notes_on_the_results": {"remarks": ["1 of the 6 melts showed Bragg peaks at first, and ended amorphous only when cooled again, faster.", "HSE06's highest filled and lowest empty levels at Γ, which may be a defect's, lie 1.91, 1.84, 2.06, 2.14 eV apart in the cells. It puts the six levels on each side of the gap 1.20 eV further apart, on average, than r²SCAN does.", "No Tauc gap is given, since the fitted line ends below the cells' lowest transitions.", "The cells' own indices are 2.245, 2.250, 2.210, 2.170, and those cells' mean density is 5.981 g/cm³.", "These cells' mean spectrum absorbs at the index's wavelength (α is about 2,000 cm⁻¹), so that figure is the real part."]}, "run_times": ["r²SCAN response to a field in our DFT code, 4 runs (99 to 101 atoms): 27 to 44 s each on one H100."]}